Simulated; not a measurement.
{"formula": "CaYbBr4", "space_group": "Cmmm", "property": "refractive index and optical absorption", "method": {"name": "r²SCAN+rVV10 by independent particles, moved to HSE06's gap, without excitons, local fields, phonons or spin–orbit coupling", "program": "dft", "known_error": "We have no test on compounds of ytterbium, and in our tests on 54 other crystals with direct gaps over 1.2 eV, it missed the refractive index measured below the gap by 3% on average."}, "notes": ["The onsets share the error of HSE06's gap. In our tests on two compounds of divalent ytterbium, HSE06's gap without spin–orbit coupling was 0.3 and 0.85 eV narrower than the measured one.", "HSE06 puts ytterbium's filled 4f levels too high, so a gap that starts from them is too narrow, and far too narrow with the coupling.", "The remaining notes are on the crystal's structure and ground state.", "r²SCAN binds trivalent Yb too weakly, by about 0.6 eV for each Yb atom beyond its usual error, and divalent YbCl₂ by 0.4, in our tests against measurement.", "r²SCAN puts ytterbium's filled 4f states too high, so the real gap may be much wider than r²SCAN's.", "With spin–orbit coupling a gap in r²SCAN+rVV10 is usually too narrow, so it needn't be nearer the real one than the gap without."], "caution": "Some of these results are doubtful; see the notes after them.", "values": {"refractive_index_at_long_wavelengths": 1.75, "electronic_permittivity": 3.06, "refractive_index_at_589_nm": 1.79, "refractive_index_at_589_nm_by_polarisation": {"along a": 1.77, "along b": 1.78, "along c": 1.81}, "birefringence_at_long_wavelengths": 0.036, "birefringence_at_589_nm": 0.044, "abbe_number": 25, "onset_of_direct_absorption_at_1_per_μm_eV": 3.4, "onset_above_band_gap_eV": 0.06, "onset_of_direct_absorption_at_10_per_μm_eV": 3.94, "direct_absorption_at_589_nm_per_μm": 0, "efficiency_of_an_ideal_solar_cell_0.5_μm_thick_by_direct_absorption_percent": 1.6}, "structure": {"cell": {"a": 9.579, "b": 9.564, "c": 4.309}, "sites": [["Ca", "2a", 0, 0, 0], ["Yb", "2c", 0.5, 0, 0.5], ["Br", "4g", 0.3009, 0, 0], ["Br", "4j", 0, 0.1995, 0.5]], "relaxed_in": "r²SCAN+rVV10", "starting_structure": "a calculated one from the Open Quantum Materials Database"}, "ground_state": {"method": "r²SCAN+rVV10", "program": "dft", "energy_above_hull_meV_per_atom": 18, "magnetic_order": "none"}, "notes_on_the_results": {"notes": ["The shift to HSE06's gap, of 2.31 eV, is probably set by d or f levels. It would then be false for the other transitions, and this spectrum far from the real one.", "Every transition is moved up by 2.31 eV, which makes the least direct gap 3.35 eV, as in HSE06. That is also its band gap.", "The transition across r²SCAN+rVV10's least direct gap, at Γ, is weak: its Kane energy 2|p|²/m is 0.10 eV, as a mean over polarisations (0.00 along a, 0.11 along b and 0.19 along c). That is summed over the 3 transitions within about 0.03 eV of the lowest. No transition at that point up to 3.0 eV higher has a mean Kane energy of 1 eV.", "Some polarisation reaches 1 per μm at 3.36 eV, and at 3.64 eV all of them do, a spread of 0.28 eV. By axis, it is first reached at 3.64 eV along a, 3.40 eV along b and 3.36 eV along c.", "Up to 10 eV, the mean ε₂, smoothed by 0.1 eV, has peaks of 1.3 at 4.1 eV, 5.0 at 8.8 eV and 5.7 at 9.8 eV.", "The shift exceeds the gap that it corrects, so the strength of the absorption near the edge is uncertain. r²SCAN+rVV10 misplaces the f levels of Yb, so the transitions from or to them are unreliable.", "Spin–orbit coupling, which is left out, narrows the least direct gap by 0.64 eV, and may move the onsets by as much. The Abbe number would be lower, with the edge so near to blue light. A solar cell's efficiency could be far from this one.", "The remaining notes are on the crystal's structure and ground state.", "Another structure of this formula, one from OQMD in space group C2/m, lies 17 meV per atom below the crystal."]}, "run_times": {"this_property": ["HSE06 single point with band energies (6 atoms, 105 k-points, bands at 6 k-points): 94 s on 16 vCPUs (Intel Xeon).", "r²SCAN+rVV10 single point with independent-particle optics (6 atoms, 80 k-points, 20-point k-mesh for the optics, 76 bands, k·p interpolation between the k-points): 23 s on 4 vCPUs (AMD EPYC).", "r²SCAN+rVV10 single point with independent-particle optics (6 atoms, 80 k-points, 1 k-point for the optics, 21 empty bands): 10 s on 4 vCPUs (AMD EPYC).", "Together these used 27 vCPU-minutes."]}}